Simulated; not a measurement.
{"formula": "Sc2Rh5GeSi2", "space_group": "P4/mbm", "property": "optical response and colour of a metal", "method": {"name": "r²SCAN", "program": "dft", "known_error": "In our tests on 21 metals, its reflectance near 633 nm missed the measured one by 4 percentage points in the median, but by 19 to 28 in copper, TiN and AuAl₂, and in an earlier test by 38 in VN."}, "notes": ["The spectrum is that of independent particles, without local fields or spin–orbit coupling. The free electrons' damping isn't calculated, but taken as 0.1 eV. The transitions between bands are smeared by 0.1 eV, and their lifetimes, which would smooth peaks and dips, are left out.", "A reflectance is a flat surface's at normal incidence, and the colour is that of its mirror reflection in daylight. They and ε are means over polarisations. The film is free-standing and has that mean ε, and the sunlight is AM1.5G. The sphere is far smaller than the wavelength, and a value for a range is a mean over photon energy.", "The lowest plasmon is taken as the first energy at which ε₁ rises through zero with an ε₂ under 2, or under 5 if that zero is sharp. The strongest peak of energy loss can lie far higher. Over 8 eV ε₁ often grazes zero, so the plasmon can be many eV wide, and another zero could have counted. Its energy hasn't been tested against measurement."], "structure": {"cell": {"a": 9.345, "c": 3.431}, "sites": [["Sc", "4g", 0.1734, 0.6734, 0], ["Rh", "2c", 0, 0.5, 0.5], ["Rh", "8j", 0.0712, 0.2075, 0.5], ["Ge", "2a", 0, 0, 0], ["Si", "4g", 0.3747, 0.8747, 0]], "relaxed_in": "r²SCAN", "starting_structure": "a calculated one from the Alexandria database"}, "values": {"unscreened_plasma_energy_of_free_electrons_eV": 4.03, "least_unscreened_plasma_energy_over_polarisations_eV": 2.19, "polarisation_of_plasmon_and_onset": "along c", "lowest_plasmon_eV": 18.97, "interband_onset_eV": null, "reflectance_percent": {"450 nm": 44, "550 nm": 48, "633 nm": 51, "650 nm": 51}, "permittivity_at_633_nm": {"ε1": 6.3, "ε2": 16}, "interband_ε2": {"0.5 eV": 34, "0.75 eV": 27, "1 eV": 24, "1.25 eV": 20, "1.5 eV": 17, "2 eV": 16, "3 eV": 15, "5 eV": 10}, "colour_CIELAB": {"L*": 75, "a*": 2, "b*": 4, "C*": 5}, "sunlight_absorbed_by_an_opaque_piece_percent": 47, "daylight_through_a_10_nm_film_percent": 27, "width_of_hyperbolic_range_eV": 0.0, "absorption_of_a_small_sphere_in_water_um2_per_um3": {"400 to 700 nm": 14, "700 to 1350 nm": 4.8}, "mean_interband_ε2_from_800_to_2500_nm": 24}, "ground_state": {"method": "r²SCAN", "program": "dft", "energy_above_hull_meV_per_atom": 74, "magnetic_order": "none"}, "notes_on_the_results": {"notes": ["The free electrons' plasma energy is 4.03 eV (2.2 across c and 6.3 along c). The plasmon is given for light polarised along c, where the crystal conducts best. That polarisation's ε₁ first rises through zero at 2.36 eV, but with an ε₂ of 9.1 that is too damped to count as a plasmon. The lowest zero that is sharp, or has little loss, is the plasmon at 18.97 eV.", "For light polarised along c, the ε₂ of the transitions between bands is already over 1 at 0.3 eV, the lowest energy that is looked at, so no onset is given. A clear window, in which it stays under 1 just above the plasmon, is looked for only where the plasmon lies under 5 eV.", "At 633 nm, by axis, ε is 12 + 19i across c and −5.7 + 11i along c. Depending on the polarisation, it reflects 48% across c and 57% along c, a contrast of 9 points.", "The absorption of a small sphere of it in water has no strong, clear peak between 0.5 and 5 eV, but rises to 50 μm² per μm³ by 5 eV. The sphere's plasmon needs ε₁ near −3.5 and a small ε₂.", "From 0.56 eV to 2.35 eV, ε₁ is negative for one polarisation and positive for another, and that is the widest of several such stretches. But to count as hyperbolic it has to be larger in size than ε₂ in both, and no such range is 0.05 eV wide. Within that stretch it comes nearest at 1.84 eV, where ε is 12 + 17i across c and −8.4 + 12i along c."]}, "run_times": {"this_property": ["r²SCAN single point with independent-particle optics (20 atoms, 224 k-points, 112-point k-mesh for the optics, 296 bands, k·p interpolation between the k-points): 5.4 min on 4 vCPUs (Intel Xeon)."]}}